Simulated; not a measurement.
{"formula": "Ca4Mn4O11", "space_group": "P2_1", "property": "electric field gradients and quadrupole couplings", "method": {"name": "r²SCAN+U (U = 1.7 eV on Mn)", "program": "dft", "known_error": "In our tests on 74 crystals, none a known magnet or with a U, 83 quadrupole couplings lay typically 10% from the measured ones, but small ones can be far off, and in four salts with nearly degenerate d orbitals Fe's Mössbauer splittings were mostly 1.6 to 3 times too large."}, "notes": ["The gradients are for atoms at rest. Vzz is the tensor's principal value of largest size. A coupling is the size of eQVzz/h, for the isotope's tabulated quadrupole moment Q (Stone, IAEA, INDC(NDS)-0833, 2021). A site's number counts its element's sites in the structure's order.", "The gradients are those of the magnetic state, whose order, uneven filling of the orbitals or slight distortion can give a site a gradient or an asymmetry that the structure's symmetry forbids. Where it makes a site's atoms differ, the largest is given. An NQR line leaves out the hyperfine field of that order, which would split it.", "The remaining notes are on the crystal's structure and ground state.", "In our tests on oxides, the gap in r²SCAN with a U missed measured ones by 0.5 eV on average, and was about as often too wide as too narrow.", "r²SCAN+U can choose the wrong magnetic order, or give one to a crystal that really has none."], "caution": "Some of these results are doubtful; see the notes after them.", "structure": {"cell": {"a": 7.435, "b": 5.37, "c": 10.609, "beta": 90.21}, "sites": [["Ca", "2a", 0.0009, 0, 0.382], ["Ca", "2a", 0.0131, 0.4794, 0.115], ["Ca", "2a", 0.4886, 0.391, 0.1223], ["Ca", "2a", 0.4903, 0.9349, 0.3827], ["Mn", "2a", 0.2464, 0.9421, 0.1272], ["Mn", "2a", 0.2467, 0.4564, 0.3695], ["Mn", "2a", 0.2493, 0.4577, 0.8751], ["Mn", "2a", 0.2494, 0.9471, 0.6211], ["O", "2a", 0.0039, 0.938, 0.6654], ["O", "2a", 0.0048, 0.4226, 0.8338], ["O", "2a", 0.2112, 0.7449, 0.9867], ["O", "2a", 0.2144, 0.7333, 0.4702], ["O", "2a", 0.2179, 0.2235, 0.0136], ["O", "2a", 0.2187, 0.2476, 0.5235], ["O", "2a", 0.2832, 0.1606, 0.2687], ["O", "2a", 0.2832, 0.6497, 0.2244], ["O", "2a", 0.293, 0.6714, 0.7342], ["O", "2a", 0.4996, 0.9857, 0.6017], ["O", "2a", 0.5004, 0.4376, 0.9029]], "relaxed_in": "r²SCAN+U (U = 1.7 eV on Mn)", "starting_structure": "a calculated one from the Materials Project"}, "values": {"sites": {"Ca1": {"Vzz_1e21_V_per_m2": -1.99, "asymmetry": 0.77, "isotope": "43Ca", "quadrupole_coupling_size_MHz": 1.96, "highest_NQR_line_MHz": 0.394}, "Ca2": {"Vzz_1e21_V_per_m2": -2.6, "asymmetry": 0.24, "isotope": "43Ca", "quadrupole_coupling_size_MHz": 2.57, "highest_NQR_line_MHz": 0.547}, "Ca3": {"Vzz_1e21_V_per_m2": 3.36, "asymmetry": 0.68, "isotope": "43Ca", "quadrupole_coupling_size_MHz": 3.31, "highest_NQR_line_MHz": 0.676}, "Ca4": {"Vzz_1e21_V_per_m2": 3.63, "asymmetry": 0.9, "isotope": "43Ca", "quadrupole_coupling_size_MHz": 3.58, "highest_NQR_line_MHz": 0.701}, "Mn1": {"Vzz_1e21_V_per_m2": -4.24, "asymmetry": 0.03, "Vzz_axis": "towards a neighbouring O", "isotope": "55Mn", "quadrupole_coupling_size_MHz": 33.8, "highest_NQR_line_MHz": 10.1}, "Mn2": {"Vzz_1e21_V_per_m2": -3.75, "asymmetry": 0.38, "Vzz_axis": "towards a neighbouring O", "isotope": "55Mn", "quadrupole_coupling_size_MHz": 30.0, "highest_NQR_line_MHz": 8.75}, "Mn3": {"Vzz_1e21_V_per_m2": 1.35, "asymmetry": 0.32, "Vzz_axis": "towards a neighbouring O", "isotope": "55Mn", "quadrupole_coupling_size_MHz": 10.8, "highest_NQR_line_MHz": 3.18}, "Mn4": {"Vzz_1e21_V_per_m2": 1.48, "asymmetry": 0.56, "Vzz_axis": "towards a neighbouring O", "isotope": "55Mn", "quadrupole_coupling_size_MHz": 11.8, "highest_NQR_line_MHz": 3.36}, "O1": {"Vzz_1e21_V_per_m2": 9.31, "asymmetry": 0.28, "isotope": "17O", "quadrupole_coupling_size_MHz": 5.76, "highest_NQR_line_MHz": 1.7}, "O2": {"Vzz_1e21_V_per_m2": 9.23, "asymmetry": 0.35, "isotope": "17O", "quadrupole_coupling_size_MHz": 5.71, "highest_NQR_line_MHz": 1.67}, "O3": {"Vzz_1e21_V_per_m2": 10.1, "asymmetry": 0.09, "isotope": "17O", "quadrupole_coupling_size_MHz": 6.28, "highest_NQR_line_MHz": 1.88}, "O4": {"Vzz_1e21_V_per_m2": 10.3, "asymmetry": 0.1, "isotope": "17O", "quadrupole_coupling_size_MHz": 6.37, "highest_NQR_line_MHz": 1.91}, "O5": {"Vzz_1e21_V_per_m2": 9.66, "asymmetry": 0.16, "isotope": "17O", "quadrupole_coupling_size_MHz": 5.98, "highest_NQR_line_MHz": 1.79}, "O6": {"Vzz_1e21_V_per_m2": 9.56, "asymmetry": 0.26, "isotope": "17O", "quadrupole_coupling_size_MHz": 5.92, "highest_NQR_line_MHz": 1.75}, "O7": {"Vzz_1e21_V_per_m2": 8.71, "asymmetry": 0.15, "isotope": "17O", "quadrupole_coupling_size_MHz": 5.39, "highest_NQR_line_MHz": 1.61}, "O8": {"Vzz_1e21_V_per_m2": 10.7, "asymmetry": 0.21, "isotope": "17O", "quadrupole_coupling_size_MHz": 6.6, "highest_NQR_line_MHz": 1.96}, "O9": {"Vzz_1e21_V_per_m2": 8.54, "asymmetry": 0.48, "isotope": "17O", "quadrupole_coupling_size_MHz": 5.29, "highest_NQR_line_MHz": 1.52}, "O10": {"Vzz_1e21_V_per_m2": 9.0, "asymmetry": 0.26, "isotope": "17O", "quadrupole_coupling_size_MHz": 5.57, "highest_NQR_line_MHz": 1.65}, "O11": {"Vzz_1e21_V_per_m2": 9.17, "asymmetry": 0.28, "isotope": "17O", "quadrupole_coupling_size_MHz": 5.68, "highest_NQR_line_MHz": 1.68}}}, "ground_state": {"method": "r²SCAN+U", "program": "dft", "energy_above_hull_meV_per_atom": 52, "magnetic_order": "antiferromagnetic"}, "notes_on_the_results": {"notes": ["By Löwdin's projections, Mn1's d orbitals hold 4.98 electrons, and dxy + dx²−y² − (dxz + dyz)/2 − dz² is −0.08, with z along the axis of Vzz; Mn2's d orbitals hold 4.98 electrons, and dxy + dx²−y² − (dxz + dyz)/2 − dz² is −0.07, with z along the axis of Vzz; Mn4's d orbitals hold 5.09 electrons, and dxy + dx²−y² − (dxz + dyz)/2 − dz² is +0.17, with z along the axis of Vzz. These counts move charge from anions to cations, so they compare only between sites with like neighbours, and to about 0.03 electron. A positive imbalance makes Vzz more positive, but uneven p orbitals, which aren't counted, often outweigh it.", "Where the asymmetry is near 1, Vzz's sign and axis say little.", "The remaining notes are on the crystal's structure and ground state.", "In rougher runs, whose k-points may differ, another magnetic order lies only 1.0 meV per Mn below the one that is given, and has a gap in r²SCAN+U that is about 0.7 eV narrower.", "The electrons with a U may settle in several states, and this is the lowest that a search found in this cell."]}, "run_times": {"this_property": ["r²SCAN+U single point with electric field gradients (38 atoms, 96 k-points, spin-polarised): 2.3 min on 16 vCPUs (AMD EPYC).", "r²SCAN+U single point (38 atoms, 96 k-points, spin-polarised): 3.4 min on 16 vCPUs (AMD EPYC).", "Together these used 92 vCPU-minutes."]}}